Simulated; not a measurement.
{"reaction": "Zn(OtBu)2 + H2O → Zn(OH)(OtBu) + tBuOH", "what": "Exchange of OtBu in bis(tert-butoxo)zinc with H2O, in the gas", "ligands": {"OtBu": "tert-butoxo", "OH": "hydroxo"}, "about": "Each species is calculated as one uncharged molecule in vacuum, in its lowest form found, whatever its form in a real solid, liquid or vapour. Molecules are chosen to fill series, and some have never been made.", "series": ["Exchange of OtBu in M(OtBu)2 with H2O, in the gas", "Exchange of X in ZnX2 with H2O, in the gas", "Exchange of OtBu in Zn(OtBu)2 with a co-reactant, in the gas"], "method": {"program": "The DFT code, in Gaussian basis sets, with all electrons and scalar relativity (X2C).", "structures": "Shapes, conformers and spins were searched with the learned potential OrbMol-v2. The lowest few of each spin were then relaxed in PBE0-D3(BJ), which also gave the harmonic vibrations. That used x2c-TZVPPall on C and H, and the energies' basis on other atoms.", "energies": "Single points on those structures, each with a search for lower electronic states, in x2c-TZVPPall (quadruple zeta from K on) with added diffuse functions, and with no counterpoise correction. Open shells are unrestricted, and so is a singlet where that lowers it. Each species has the spin that is lowest in ωB97M-V, which is the main method. ωB97M(2) is a double hybrid.", "CCSD(T)": "On restricted Hartree–Fock orbitals, in x2c-TZVPPall, plus MP2's change on going to x2c-QZVPPall with added diffuse functions. Hf to Hg instead have cc-pwCVTZ-PP and cc-pwCVQZ-PP, with core potentials. The valence is correlated, with any shells just under it, and the rest is frozen. It isn't extrapolated to a complete basis.", "thermal_terms": "An ideal gas at 1 bar, of rigid rotors with PBE0-D3(BJ)'s unscaled harmonic vibrations. The entropy of modes under about 100 cm⁻¹ is damped by Grimme's formula. Only one conformer counts, so entropies and free energies of floppy molecules are rough. All the methods share these terms, and the spin–orbit shift.", "charges_and_bond_orders": "Intrinsic charges and spin populations come from the DFT code's own form of intrinsic atomic orbitals, and bond orders are Wiberg–Mayer indices in similar orbitals.", "spin_orbit_coupling": "Only degenerate radicals' first-order lowering is counted, from their PBE0 orbitals, or for a free atom from the DFT code's built-in PBE atom."}, "check_against_measurements": "This reaction counts as unchecked, as the check had too few cases like it. On 30 measured exchange enthalpies (nearly all the mean, per ligand, of replacing all of a centre's halides, methyls or hydrides with HF or water), ωB97M-V is off by a mean of 5 kJ/mol (11%), and passes the marks that were set beforehand.", "check_of_the_search": "Of 139 random reactions that were searched again, with 2.5 times the effort and other random starts, 0 of 263 species and 2 of 32 saddles came out over 4 kJ/mol lower. The largest fall in a barrier was 41 kJ/mol (13%). The reaction enthalpies moved by a mean of 0.1 kJ/mol (0.04%). That leaves out 1 whose repeat hadn't ended.", "products_less_reactants": {"enthalpy_at_298_K_kJ_per_mol": {"ωB97M-V": 0.6, "PBE0-D3(BJ)": 1.3, "r²SCAN-D4": 2.4, "ωB97M(2)": 3.3, "CCSD(T)": 9.1}, "agreement": "The 5 values leave its sign open, as at least one is within 4 kJ/mol of zero. They span 9 kJ/mol.", "its_parts_kJ_per_mol": {"ωB97M-V electronic energy": -0.7, "spin–orbit shift": 0.0, "PBE0-D3(BJ) zero-point energy": 4.9, "heating to 298 K": -3.6}, "PBE0-D3(BJ)_entropy_at_298_K_J_per_mol_K": 38, "ωB97M-V_Gibbs_energy_at_1_bar_kJ_per_mol": {"298 K": -11, "500 K": -21, "700 K": -31}, "D3(BJ)_dispersion's_part_of_PBE0's_value_kJ_per_mol": 7.1}, "barrier": {"path": "One step, in the reactant's spin, in which one molecule of the co-reactant binds to the centre, and passes a hydrogen to the leaving ligand's donor atom. No other mechanism was searched, and one may be faster. Any complex of the two reactants isn't calculated here. Where a Lewis acid meets a base such as NH3 or H2O, the barrier from their complex can be higher by 100 kJ/mol or more.", "search": "It's the lowest found in 40 tries with the learned potential OrbMol-v2, refined in PBE0-D3(BJ). Only the potential's own saddle, which lies close by, was followed downhill to both sides.", "check_against_measurements": "This kind of step is unchecked, as the check had no such case. A check on 9 measured activation energies (of β-hydride elimination from alkyls of B, Al and Ga, and of the decay of SiH4, Si2H6 and GeH4) missed its marks, as only 5 gave a saddle in PBE0. With ωB97M-V added for such saddles, 9 of the same cases give one, and ωB97M-V is off by a mean of 10 kJ/mol (6.3%), and most on Si2H6, whose saddle lies under its products. Its changes between like molecules are 83% off, and too few are clear for a verdict.", "notes": ["The saddle lies below the separate reactants, which first bind to each other.", "In enthalpy the saddle lies below the separate products, so parting those takes more than this barrier."], "from_the_separate_reactants_to_the_saddle_without_tunnelling": {"enthalpy_at_298_K_kJ_per_mol": {"ωB97M-V": -24.1, "PBE0-D3(BJ)": -28.0, "r²SCAN-D4": -30.7, "ωB97M(2)": -20.2, "CCSD(T)": -26.6}, "agreement": "The 5 values agree on its sign. They span 10 kJ/mol, or 43% of ωB97M-V's.", "its_parts_kJ_per_mol": {"ωB97M-V electronic energy": -18.3, "spin–orbit shift": 0.0, "PBE0-D3(BJ) zero-point energy": -0.4, "heating to 298 K": -5.4}, "PBE0-D3(BJ)_entropy_at_298_K_J_per_mol_K": -160, "ωB97M-V_Gibbs_energy_at_1_bar_kJ_per_mol": {"298 K": 24, "500 K": 57, "700 K": 89}, "D3(BJ)_dispersion's_part_of_PBE0's_value_kJ_per_mol": -9.7}, "saddle_in_PBE0-D3(BJ)": {"imaginary_wavenumber_cm⁻¹": 908, "breaking": [{"bond": "O–H", "length_Å": 1.207, "order": 0.43}, {"bond": "Zn–O", "length_Å": 1.951, "order": 0.24}], "forming": [{"bond": "O–H", "length_Å": 1.219, "order": 0.42}, {"bond": "Zn–O", "length_Å": 1.983, "order": 0.23}], "moving_hydrogen's_intrinsic_charge_e": 0.36, "centre's_intrinsic_charge_e": 1.47, "atoms_Å": "Zn 0.000 0.000 0.000; C -1.274 -1.262 -2.797; C -1.383 0.214 -2.431; C -0.214 0.989 -3.031; C -2.701 0.779 -2.946; O -1.407 0.363 -1.029; H -0.327 -1.676 -2.435; H -2.089 -1.822 -2.336; H -1.312 -1.417 -3.878; H -0.282 2.041 -2.751; H -0.200 0.921 -4.121; H 0.738 0.594 -2.662; H -3.536 0.239 -2.498; H -2.787 1.831 -2.668; H -2.773 0.697 -4.032; C 1.560 -2.877 0.251; C 2.515 -1.723 -0.024; C 2.927 -1.703 -1.486; C 3.739 -1.819 0.875; O 1.871 -0.485 0.262; H 0.680 -2.809 -0.397; H 1.227 -2.860 1.291; H 2.036 -3.840 0.060; H 3.450 -2.622 -1.757; H 3.586 -0.856 -1.680; H 2.050 -1.610 -2.131; H 4.401 -0.970 0.700; H 4.294 -2.739 0.682; H 3.442 -1.814 1.926; O 0.392 0.029 1.944; H 1.409 -0.273 1.370; H 0.412 0.839 2.452"}}, "rates": {"method": "Transition-state theory for this one path, with no tunnelling or recrossing, for a free precursor molecule in 100 Pa of the co-reactant. It's capped where the step or its reverse would outrun the collisions of hard spheres 5 Å across. Where the two bind by over about 90 kJ/mol, most of the precursor can be held as their complex, and reacts more slowly than this. It's the forward rate alone, in the high-pressure limit, so a small molecule at a reactor's pressure can be far slower, and a surface far faster. The rates aren't checked against measurements, and an error of 10 kJ/mol changes one 8-fold at 300 °C. The methods share their entropies, whose error can be tenfold too, and isn't in the spread.", "200 °C": {"log10_of_the_rate_per_s": {"ωB97M-V": 4.2, "PBE0-D3(BJ)": 4.7, "r²SCAN-D4": 5.0, "ωB97M(2)": 3.8, "CCSD(T)": 4.5}, "spread_across_methods_in_powers_of_ten": 1.2, "in_ωB97M-V": {"set_by": "the saddle", "ΔH_kJ_per_mol": -24, "log10_of_the_prefactor_of_exp(−ΔH/RT)_per_s": 1.6}}, "300 °C": {"log10_of_the_rate_per_s": {"ωB97M-V": 3.8, "PBE0-D3(BJ)": 4.2, "r²SCAN-D4": 4.4, "ωB97M(2)": 3.5, "CCSD(T)": 4.0}, "spread_across_methods_in_powers_of_ten": 1.0, "in_ωB97M-V": {"set_by": "the saddle", "ΔH_kJ_per_mol": -23, "log10_of_the_prefactor_of_exp(−ΔH/RT)_per_s": 1.7}}, "400 °C": {"log10_of_the_rate_per_s": {"ωB97M-V": 3.5, "PBE0-D3(BJ)": 3.8, "r²SCAN-D4": 4.1, "ωB97M(2)": 3.2, "CCSD(T)": 3.7}, "spread_across_methods_in_powers_of_ten": 0.8, "in_ωB97M-V": {"set_by": "the saddle", "ΔH_kJ_per_mol": -23, "log10_of_the_prefactor_of_exp(−ΔH/RT)_per_s": 1.8}}}, "species": [{"species": "Zn(OtBu)2", "name": "bis(tert-butoxo)zinc", "formula": "C8H18O2Zn", "spin": "singlet", "starts_relaxed": {"by the learned potential": 32, "by DFT, until clearly higher": 3}, "in_PBE0-D3(BJ)": {"bonds_to_the_centre": [{"ligand": "OtBu", "count": 2, "distances_Å": {"Zn–O": 1.758}, "bond_order": 0.48, "relaxed_force_constant_N_per_m": 356, "ligand's_intrinsic_charge_e": -0.7}], "angles_degrees": {"O–Zn–O": [174]}, "centre's_charge_e": {"intrinsic": 1.41, "Bader": 1.21}, "dipole_moment_D": 1.52, "highest_filled_level_eV": -7.35, "orbital_gap_eV": 6.67, "zero_point_energy_kJ_per_mol": 657.6, "entropy_at_298_K_J_per_mol_K": 511, "strongest_harmonic_infrared_bands_[cm⁻¹,km/mol]": [[1008, 219], [1218, 210], [3026, 109], [3102, 165], [3136, 160]], "atoms_Å": "Zn 0.000 0.000 0.000; C -1.136 -0.197 -2.997; C -1.687 0.854 -2.041; C -0.947 2.173 -2.230; C -3.178 1.049 -2.281; O -1.558 0.413 -0.703; H -0.060 -0.334 -2.838; H -1.633 -1.154 -2.830; H -1.278 0.091 -4.041; H -1.316 2.915 -1.520; H -1.075 2.566 -3.241; H 0.126 2.039 -2.061; H -3.706 0.108 -2.125; H -3.574 1.784 -1.579; H -3.372 1.396 -3.298; C 1.316 -2.709 1.211; C 2.187 -1.559 0.722; C 2.577 -1.780 -0.735; C 3.436 -1.444 1.585; O 1.497 -0.332 0.861; H 0.416 -2.799 0.592; H 1.005 -2.532 2.242; H 1.844 -3.664 1.166; H 3.166 -2.691 -0.863; H 3.162 -0.934 -1.099; H 1.682 -1.876 -1.361; H 4.048 -0.607 1.245; H 4.035 -2.356 1.539; H 3.155 -1.262 2.623"}}, {"species": "H2O", "name": "water", "formula": "H2O", "smiles": "O", "spin": "singlet"}, {"species": "Zn(OH)(OtBu)", "name": "(tert-butoxo)(hydroxo)zinc", "formula": "C4H10O2Zn", "spin": "singlet", "starts_relaxed": {"by the learned potential": 32, "by DFT, until clearly higher": 1}, "in_PBE0-D3(BJ)": {"bonds_to_the_centre": [{"ligand": "OH", "count": 1, "distances_Å": {"Zn–O": 1.756}, "bond_order": 0.51, "relaxed_force_constant_N_per_m": 372, "ligand's_intrinsic_charge_e": -0.71}, {"ligand": "OtBu", "count": 1, "distances_Å": {"Zn–O": 1.756}, "bond_order": 0.48, "relaxed_force_constant_N_per_m": 359, "ligand's_intrinsic_charge_e": -0.7}], "angles_degrees": {"O–Zn–O": [174]}, "centre's_charge_e": {"intrinsic": 1.42, "Bader": 1.22}, "dipole_moment_D": 1.69, "highest_filled_level_eV": -7.49, "orbital_gap_eV": 6.51, "zero_point_energy_kJ_per_mol": 362.9, "entropy_at_298_K_J_per_mol_K": 414, "strongest_harmonic_infrared_bands_[cm⁻¹,km/mol]": [[105, 86], [727, 79], [798, 77], [1005, 114], [1225, 121]], "atoms_Å": "Zn 0.000 0.000 0.000; O -1.039 1.381 -0.313; H -1.189 1.946 0.444; C 3.049 -0.637 0.966; C 2.307 -1.564 0.010; C 2.693 -3.012 0.279; C 2.626 -1.194 -1.433; O 0.912 -1.481 0.239; H 2.788 -0.876 1.998; H 4.132 -0.725 0.852; H 2.780 0.407 0.775; H 2.441 -3.280 1.306; H 3.763 -3.170 0.128; H 2.143 -3.674 -0.392; H 3.691 -1.305 -1.652; H 2.064 -1.832 -2.117; H 2.356 -0.151 -1.632"}}, {"species": "tBuOH", "name": "tert-butanol", "formula": "C4H10O", "smiles": "CC(C)(C)O", "spin": "singlet"}], "run_times": ["search over shapes, conformers and spins, with the learned potential OrbMol-v2, 4 runs (3 to 29 atoms): 13 to 130 s each on 4 vCPUs (AMD EPYC).", "PBE0-D3(BJ) relaxations and vibrations, in the DFT code (29 atoms): 481 s on 16 vCPUs (AMD EPYC).", "single points in four functionals, with PBE0's charges and bond orders, in the DFT code, 2 runs (29 to 32 atoms): 144 to 158 s each on 16 vCPUs (AMD EPYC).", "PBE0-D3(BJ) relaxations and vibrations, in the DFT code, 2 runs (3 to 15 atoms): 7 to 30 s each on 4 vCPUs (AMD EPYC).", "single points in four functionals, with PBE0's charges and bond orders, in the DFT code, 2 runs (3 to 15 atoms): 13 to 38 s each on 4 vCPUs (AMD EPYC).", "PBE0-D3(BJ) relaxations and vibrations, in the DFT code (17 atoms): 128 s on 8 vCPUs (AMD EPYC).", "single points in four functionals, with PBE0's charges and bond orders, in the DFT code (17 atoms): 113 s on 8 vCPUs (AMD EPYC).", "CCSD(T) in a triple-zeta basis, and MP2 in a quadruple-zeta one, in the DFT code (29 atoms): 35 s on one H200.", "CCSD(T) in a triple-zeta basis, and MP2 in a quadruple-zeta one, in the DFT code (3 atoms): 3 s on 4 vCPUs (AMD EPYC).", "CCSD(T) in a triple-zeta basis, and MP2 in a quadruple-zeta one, in the DFT code, 2 runs (15 to 17 atoms): 28 to 445 s each on 16 vCPUs (AMD EPYC).", "search for the saddle point, with the learned potential OrbMol-v2 (32 atoms): 560 s on 4 vCPUs (Intel Xeon).", "PBE0-D3(BJ) saddle search and vibrations, in the DFT code (32 atoms): 229 s on 16 vCPUs (AMD EPYC).", "CCSD(T) in a triple-zeta basis, and MP2 in a quadruple-zeta one, in the DFT code (32 atoms): 56 s on one H100."]}